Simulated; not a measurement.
{"material": "amorphous SiO₂/largely crystalline HfO₂ with an oxide layer of 75% Ce and 25% Sr", "family": "dipole layers between amorphous silica and largely crystalline hafnia", "design": {"dopant": "Sr", "codopant": "Ce", "share": 75}, "added_cations_1e14_per_cm2": {"Ce": 5.44, "Sr": 1.81}, "method": "Learned potentials made this structure. NEP89 quenched the two films, and PET-MAD relaxed them, and then, with every mass set to 25 u, melted the middle of the stack at 5000 K, held it at 3200 K for 4.5 ps, cooled it to 1400 K in 9 ps and then to 100 K, and relaxed it. r²SCAN at 500 eV (PAW, Γ point, dipole correction) then relaxed it for up to 12 steps, towards 0.12 eV/Å. Atoms tagged 0 stayed where the potentials put them, and those tagged 2 moved as one body. The undoped stacks' and crystalline oxides' values were calculated beforehand in the DFT code, with the same PAW files. A threshold shift is the vacuum step of a blank, which is the same stack with a layer of HfO₂, less this stack's.", "check_against_measurements": "This method missed its check: for six elements, differences between mean shifts were 0.32 V off, where 0.25 was allowed and predicting no change gives 0.44. That supports a large change's direction, and not its size. The other quantities are unchecked. No measured shift was compared for Ce. Measured with Sr alone, in other stacks: the most negative of five caps of unknown dose (Kirsch et al., Applied Physics Letters, 2008), whose shifts were 0.25 to 0.6 V in size (Sivasubramani et al., VLSI Symposium 2007).", "limits": "There is no silicon channel, gate metal or fixed charge, and the layer was put at the interface by hand. The potentials have no explicit long-range electrostatics. PET-MAD's energies favour large dipoles more than r²SCAN's do, so it probably exaggerates differences between layers. The slab's free faces can set its gap. The melt's height is fixed by an assumed volume for each oxide, which the added thickness mostly repeats.", "note": "This is one small glass. Its step scatters from glass to glass by 0.6 to 1.2 V, depending on the layer, so only the mean of many is a prediction. A state's shares are as the DFT code divides it among the atoms, and another division would give other shares.", "zero_of_the_shifts": "The blank only adds HfO₂ to HfO₂, which should shift nothing, yet its vacuum step lies 0.26 ± 0.05 V from that of the stack with no layer, for an unknown cause. So the zero of these shifts is unsure by about that much, and those from the blank were mostly more negative than the measured ones.", "threshold_shift_of_all_cells_V": {"mean": -0.599, "standard_error": 0.063, "cells": 122, "mean_from_the_stack_with_no_layer": -0.347}, "r2SCAN": {"vacuum_step_hafnia_less_silica_eV": -0.66, "slab_gap_eV": 1.577, "highest_filled_state_shares": {"O": 0.95, "Si": 0.0, "Hf": 0.05, "Sr": 0.0, "Ce": 0.0}, "lowest_empty_state_shares": {"O": 0.03, "Si": 0.0, "Hf": 0.0, "Sr": 0.0, "Ce": 0.97}, "threshold_shift_V": -1.339, "largest_force_left_eV_per_angstrom": 0.067, "dopants": {"Ce": {"effective_coordination_number": 4.07, "oxygen_bond_angstrom": 2.167, "share_of_its_oxygens_on_Si": 0.5, "share_of_its_oxygens_on_Hf": 0.25}, "Sr": {"effective_coordination_number": 6.13, "oxygen_bond_angstrom": 2.552, "share_of_its_oxygens_on_Si": 0.55, "share_of_its_oxygens_on_Hf": 0.27}}, "Si_O_Si_bridges": 41, "oxygens_on_one_Si": 14, "O_O_bonds": 0}, "HSE06_on_that_structure": {"vacuum_step_hafnia_less_silica_eV": -0.676, "slab_gap_eV": 3.085}, "structure_from_the_learned_potentials": {"cell_angstrom": [10.5, 10.5, 29.0], "elements": "O O O O Si O O Si O O O Si O O Si O O Si O O O O O O O O O O Si O Si O Si O O Si O Si O O O O Si O Si O O Si O O Si Si Si O O Si O O O O O Si Si O Si Si O Si Si Si O O O O O O O O O O O Hf Hf O Hf Hf O O O O O O O O O O O O O Hf O Hf O Hf O O O Hf O O O O Hf O O O O O Hf O Hf O Hf Hf Hf Hf Hf Hf Hf Hf O O O Hf Hf O O Hf O O O Hf O Hf Sr O O O Ce O O Ce O O O O Ce O O O O O Ce Ce Sr Ce", "tags": "1011110101001111001100110100100110001000100101010101011100000001010010011121111122212121112221212222221212111222111122121121111121221222222211121111111111111111111111", "positions_angstrom": [[0.902, 1.818, 9.791], [8.316, 8.392, 5.282], [2.289, 0.774, 12.344], [2.182, 5.037, 13.422], [5.375, 2.706, 11.243], [10.111, 0.527, 13.59], [6.318, 6.711, 5.103], [2.406, 1.809, 15.933], [1.421, 1.264, 5.357], [4.803, 1.835, 9.951], [6.534, 1.057, 5.782], [5.37, 5.598, 5.795], [6.679, 0.134, 9.991], [4.197, 5.268, 9.547], [8.946, 7.153, 13.375], [0.328, 3.278, 11.805], [9.181, 1.003, 5.423], [1.27, 0.757, 8.654], [7.773, 9.996, 12.313], [2.184, 8.158, 11.263], [0.269, 9.429, 5.558], [5.67, 9.144, 5.59], [10.216, 8.015, 12.725], [3.164, 7.545, 8.792], [2.613, 5.385, 7.398], [6.437, 6.581, 10.036], [7.86, 4.992, 7.959], [8.038, 2.604, 7.14], [5.297, 5.616, 10.727], [3.978, 0.631, 5.558], [2.709, 4.539, 6.014], [9.147, 6.149, 9.944], [2.78, 8.746, 9.872], [3.137, 3.019, 6.311], [5.168, 0.045, 7.855], [8.206, 8.943, 8.182], [1.516, 9.798, 9.41], [0.126, 0.5, 5.941], [1.202, 4.577, 5.422], [2.591, 0.856, 7.727], [4.148, 2.958, 12.243], [9.595, 8.329, 7.603], [6.825, 8.054, 5.864], [4.604, 6.304, 11.986], [2.78, 1.459, 6.226], [4.092, 9.718, 10.036], [8.992, 4.563, 5.62], [7.883, 7.124, 10.474], [10.44, 6.802, 5.629], [9.076, 1.272, 10.876], [10.389, 5.257, 6.102], [3.105, 0.037, 13.567], [3.793, 6.082, 8.239], [2.022, 9.415, 14.067], [9.421, 3.592, 9.626], [7.542, 0.677, 11.279], [3.939, 5.173, 5.126], [8.042, 10.459, 7.617], [7.034, 8.044, 7.493], [0.086, 0.824, 7.553], [4.993, 6.322, 7.196], [9.786, 8.22, 5.988], [7.77, 4.099, 6.61], [8.229, 8.56, 9.761], [9.235, 4.966, 8.829], [5.148, 0.31, 9.458], [6.305, 4.276, 5.951], [5.329, 0.082, 6.232], [10.136, 2.508, 10.579], [7.97, 1.132, 6.505], [10.423, 5.112, 7.737], [4.46, 9.77, 13.206], [4.854, 8.723, 18.233], [10.062, 3.479, 20.242], [5.885, 6.993, 23.843], [10.096, 6.941, 20.143], [7.596, 1.656, 18.118], [7.704, 5.294, 18.2], [10.146, 1.768, 18.241], [9.857, 7.138, 16.582], [8.648, 1.741, 22.08], [1.928, 8.738, 23.469], [4.514, 10.49, 22.37], [3.105, 3.118, 16.555], [9.762, 3.492, 22.37], [8.892, 6.979, 18.413], [5.926, 5.236, 21.887], [1.965, 7.163, 15.503], [7.916, 7.09, 12.068], [3.324, 1.282, 14.637], [8.327, 6.988, 23.895], [3.075, 10.489, 23.893], [3.399, 5.24, 22.081], [10.022, 0.015, 20.253], [0.634, 6.991, 23.841], [4.612, 1.694, 18.317], [5.885, 3.489, 23.844], [0.677, 8.738, 21.884], [3.076, 3.489, 23.897], [1.927, 5.239, 23.469], [8.326, 10.489, 23.893], [7.18, 8.738, 23.47], [8.964, 3.416, 16.322], [1.928, 1.737, 23.469], [4.918, 5.332, 18.233], [0.676, 5.24, 21.883], [7.712, 8.713, 18.197], [3.588, 6.982, 18.63], [4.772, 10.444, 20.219], [3.398, 1.74, 22.08], [8.65, 8.738, 22.08], [8.647, 5.24, 22.079], [8.809, 10.465, 18.506], [10.249, 8.834, 18.382], [4.807, 7.0, 20.238], [2.087, 3.287, 19.589], [8.326, 3.491, 23.897], [5.926, 1.731, 21.887], [3.694, 3.68, 18.389], [0.675, 1.73, 21.885], [3.618, 10.365, 18.47], [7.308, 3.449, 19.889], [7.178, 1.737, 23.471], [6.274, 8.72, 19.744], [6.3, 5.254, 19.752], [0.979, 5.192, 19.732], [6.164, 1.719, 19.708], [0.798, 1.737, 19.826], [4.513, 3.49, 22.373], [8.78, 3.485, 18.389], [3.076, 6.989, 23.894], [5.926, 8.737, 21.887], [9.521, 10.339, 16.481], [9.764, 10.49, 22.368], [7.178, 5.239, 23.471], [3.398, 8.739, 22.08], [0.635, 3.491, 23.839], [4.514, 6.991, 22.37], [5.886, 10.49, 23.843], [0.634, 10.49, 23.841], [2.136, 6.981, 20.083], [1.041, 8.72, 19.83], [4.806, 3.527, 20.191], [9.764, 6.99, 22.368], [0.634, 5.918, 11.723], [7.295, 10.488, 19.984], [9.623, 5.75, 13.684], [2.403, 5.356, 18.193], [6.576, 9.389, 14.136], [2.077, 0.085, 19.769], [2.333, 0.549, 16.943], [0.744, 8.655, 16.212], [2.343, 8.592, 18.122], [7.142, 0.587, 15.013], [6.641, 1.89, 11.877], [8.182, 8.019, 14.488], [2.224, 3.027, 13.094], [1.067, 2.387, 15.181], [7.349, 6.998, 20.013], [10.21, 5.085, 18.236], [6.009, 4.165, 10.911], [5.039, 7.621, 14.698], [3.468, 7.337, 13.624], [0.394, 9.944, 12.188], [0.429, 5.085, 15.734], [9.113, 1.56, 15.421]]}, "structure_after_r2SCAN": {"cell_angstrom": [10.5, 10.5, 29.0], "elements": "O O O O Si O O Si O O O Si O O Si O O Si O O O O O O O O O O Si O Si O Si O O Si O Si O O O O Si O Si O O Si O O Si Si Si O O Si O O O O O Si Si O Si Si O Si Si Si O O O O O O O O O O O Hf Hf O Hf Hf O O O O O O O O O O O O O Hf O Hf O Hf O O O Hf O O O O Hf O O O O O Hf O Hf O Hf Hf Hf Hf Hf Hf Hf Hf O O O Hf Hf O O Hf O O O Hf O Hf Sr O O O Ce O O Ce O O O O Ce O O O O O Ce Ce Sr Ce", "tags": "1011110101001111001100110100100110001000100101010101011100000001010010011121111122212121112221212222221212111222111122121121111121221222222211121111111111111111111111", "positions_angstrom": [[0.897, 1.79, 9.816], [8.316, 8.392, 5.282], [2.58, 0.612, 12.12], [2.208, 4.844, 13.288], [5.407, 2.659, 11.191], [10.586, 0.915, 13.341], [6.318, 6.711, 5.103], [3.067, 1.776, 15.765], [1.421, 1.264, 5.357], [4.855, 1.79, 9.897], [6.534, 1.057, 5.782], [5.37, 5.598, 5.795], [6.686, 0.024, 10.046], [4.267, 5.3, 9.543], [9.139, 7.166, 13.477], [0.288, 3.354, 11.717], [9.181, 1.003, 5.423], [1.27, 0.757, 8.654], [7.956, 10.029, 12.373], [2.203, 8.127, 11.218], [0.269, 9.429, 5.558], [5.67, 9.144, 5.59], [10.434, 8.116, 13.022], [3.142, 7.534, 8.754], [2.613, 5.385, 7.398], [6.576, 6.552, 10.105], [7.86, 4.992, 7.959], [8.038, 2.604, 7.14], [5.432, 5.531, 10.685], [3.978, 0.631, 5.558], [2.709, 4.539, 6.014], [9.237, 6.139, 9.944], [2.785, 8.73, 9.828], [3.137, 3.019, 6.311], [5.168, 0.045, 7.855], [8.206, 8.943, 8.182], [1.52, 9.792, 9.402], [0.126, 0.5, 5.941], [1.202, 4.577, 5.422], [2.591, 0.856, 7.727], [4.158, 2.989, 12.122], [9.595, 8.329, 7.603], [6.825, 8.054, 5.864], [4.791, 6.149, 12.004], [2.78, 1.459, 6.226], [4.11, 9.663, 10.0], [8.992, 4.563, 5.62], [8.014, 7.134, 10.507], [10.44, 6.802, 5.629], [9.042, 1.288, 10.812], [10.389, 5.257, 6.102], [3.433, -0.047, 13.352], [3.793, 6.082, 8.239], [2.327, 9.414, 13.978], [9.39, 3.549, 9.542], [7.575, 0.636, 11.297], [3.939, 5.173, 5.126], [8.042, 10.459, 7.617], [7.034, 8.044, 7.493], [0.086, 0.824, 7.553], [4.993, 6.322, 7.196], [9.786, 8.22, 5.988], [7.77, 4.099, 6.61], [8.298, 8.559, 9.758], [9.235, 4.966, 8.829], [5.18, 0.256, 9.459], [6.305, 4.276, 5.951], [5.329, 0.082, 6.232], [10.098, 2.516, 10.543], [7.97, 1.132, 6.505], [10.423, 5.112, 7.737], [4.741, 9.604, 12.997], [5.63, 8.668, 18.04], [10.884, 3.42, 20.058], [6.721, 6.92, 23.661], [10.915, 6.878, 19.967], [8.374, 1.589, 17.909], [8.482, 5.219, 18.06], [10.905, 1.685, 18.09], [10.446, 7.154, 16.386], [9.484, 1.669, 21.899], [2.764, 8.666, 23.287], [5.35, 10.417, 22.188], [3.89, 3.023, 16.349], [10.597, 3.419, 22.188], [9.63, 6.914, 18.295], [6.762, 5.164, 21.705], [2.495, 7.034, 15.28], [8.209, 7.167, 12.082], [3.774, 1.205, 14.358], [9.163, 6.915, 23.713], [3.911, 10.416, 23.712], [4.235, 5.167, 21.9], [10.84, -0.062, 20.078], [1.47, 6.919, 23.659], [5.395, 1.616, 18.128], [6.721, 3.416, 23.663], [1.513, 8.665, 21.702], [3.911, 3.416, 23.715], [2.763, 5.166, 23.287], [9.162, 10.416, 23.712], [8.016, 8.666, 23.289], [9.604, 3.38, 16.204], [2.764, 1.664, 23.288], [5.707, 5.261, 18.035], [1.512, 5.167, 21.701], [8.477, 8.661, 18.06], [4.378, 6.914, 18.436], [5.576, 10.37, 20.022], [4.234, 1.668, 21.899], [9.486, 8.666, 21.898], [9.483, 5.168, 21.897], [9.583, 10.402, 18.378], [11.005, 8.771, 18.226], [5.616, 6.932, 20.039], [2.884, 3.201, 19.364], [9.162, 3.418, 23.715], [6.762, 1.658, 21.705], [4.48, 3.608, 18.17], [1.511, 1.658, 21.703], [4.391, 10.304, 18.275], [8.107, 3.364, 19.734], [8.014, 1.665, 23.289], [7.047, 8.665, 19.569], [7.071, 5.182, 19.572], [1.785, 5.125, 19.54], [6.939, 1.652, 19.523], [1.602, 1.662, 19.647], [5.349, 3.418, 22.192], [9.569, 3.422, 18.278], [3.911, 6.916, 23.713], [6.762, 8.664, 21.705], [10.182, 10.267, 16.291], [10.6, 10.418, 22.186], [8.014, 5.166, 23.29], [4.234, 8.667, 21.898], [1.471, 3.418, 23.657], [5.349, 6.918, 22.188], [6.722, 10.418, 23.661], [1.47, 10.417, 23.659], [2.951, 6.917, 19.9], [1.844, 8.644, 19.652], [5.607, 3.457, 19.986], [10.6, 6.917, 22.186], [0.732, 5.909, 11.727], [8.095, 10.445, 19.825], [9.801, 5.739, 13.676], [3.196, 5.291, 18.012], [6.768, 9.397, 14.23], [2.878, 0.012, 19.585], [3.076, 0.504, 16.773], [1.343, 8.666, 16.091], [3.1, 8.515, 17.908], [7.539, 0.58, 15.118], [6.613, 1.806, 11.894], [8.253, 7.919, 14.569], [2.194, 2.84, 12.945], [1.658, 2.37, 15.173], [8.141, 6.935, 19.849], [10.984, 5.048, 18.059], [6.12, 4.065, 10.779], [5.335, 7.728, 14.746], [3.78, 7.29, 13.58], [0.602, 9.923, 12.15], [0.888, 5.052, 15.535], [9.475, 1.519, 15.36]]}, "run_times": ["melt and quench of 2 cells with the learned potential PET-MAD, 64 runs (166 atoms): 2,033 to 5,588 s each on 4 vCPUs (AMD EPYC, Intel Xeon).", "r²SCAN relaxation, 128 runs (166 atoms): 487 to 14,001 s each on 16 vCPUs (AMD EPYC, Intel Xeon).", "HSE06 single point, 4 runs (166 atoms): 531 to 1,068 s each on 16 vCPUs (AMD EPYC, Intel Xeon)."]}